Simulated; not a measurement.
{"formula": "Na3AgU2S6", "space_group": "C2/m", "property": "plasma frequency and Fermi velocity", "method": {"name": "r²SCAN", "program": "The DFT code and BoltzTraP2 26.3.1", "known_error": "In our tests on 28 metals, its plasma frequencies missed the measured ones by 13% in the median and were mostly too high, most of all in the magnets Fe and FeSn, at 1.7 and 2.6 times the measured."}, "notes": ["BoltzTraP2 interpolated the bands from 1720 irreducible k-points. The sums over the Fermi surface are at 300 K, without spin–orbit coupling. The plasma frequency is Drude's, unscreened. All electrons are taken to have one mean free path λ, which isn't calculated. Correlations that make electrons heavier are left out.", "In reality an actinide's 5f bands are much changed by spin–orbit coupling and by correlation, which are left out, so these figures are only a rough guide wherever those bands reach the Fermi level.", "These are the figures of the magnetic order that is given, and can change much with that order.", "The remaining notes are on the crystal's structure and ground state.", "A partly filled 5f shell has several states in r²SCAN, and a calculation can end in one that is up to 0.1 eV per atom above the lowest, with another gap and another ranking of the magnetic orders.", "The ground state's moments on uranium are the spins alone, without the orbital moments that spin–orbit coupling brings. The real moments on uranium, and their order, may be quite different, or they may vanish.", "r²SCAN puts the filled 5f levels of uranium too high and the empty ones too low, which can close a gap, and then makes its magnetic order unreliable.", "The ground state's two gaps alone don't show whether spin–orbit coupling has inverted the bands.", "r²SCAN can give a metal moments that are too large, or that the real one lacks, and can choose the wrong order."], "caution": "Some of these results are doubtful; see the notes after them.", "structure": {"cell": {"a": 6.901, "b": 11.925, "c": 7.006, "beta": 109.2}, "sites": [["Na", "2a", 0, 0, 0], ["Na", "4g", 0, 0.341, 0], ["Ag", "2d", 0, 0.5, 0.5], ["U", "4h", 0, 0.1674, 0.5], ["S", "4i", 0.2259, 0, 0.7311], ["S", "8j", 0.2468, 0.1756, 0.2694]], "relaxed_in": "r²SCAN", "starting_structure": "a calculated one from the Alexandria database"}, "values": {"plasma_frequency_eV": 0.38, "rms_fermi_velocity_1e5_m_per_s": 1.12, "resistivity_times_mean_free_path_1e-16_ohm_m2": 406, "lowest_plasma_frequency_eV": 0.13, "highest_plasma_frequency_eV": 0.46, "resistivity_times_mean_free_path_along_best_axis_1e-16_ohm_m2": 278, "resistivity_times_mean_free_path_along_worst_axis_1e-16_ohm_m2": null, "spin_polarisation_of_current_percent": 100}, "ground_state": {"method": "r²SCAN", "program": "dft", "energy_above_hull_meV_per_atom": 7, "magnetic_order": "ferromagnetic", "kind_of_order_is_decided_in_this_method": false}, "notes_on_the_results": {"notes": ["The plasma frequency is 0.46 eV along b, 0.45 along a and 0.13 normal to the ab plane, with a root mean square of 0.38.", "The resistivity times λ is 278 × 10⁻¹⁶ Ω m² along b, 290 along a and 2900 normal to the ab plane, with a harmonic mean of 406. A product of over 999 isn't given as a value, since it is only rough, and the k-mesh's noise can make it far too low.", "The mean plasma frequency is 0.38 eV for the majority spin and 0.00 eV for the minority spin, which add in squares. In these sums the two spins have 0.10 and 0.00 states per eV and atom. With one relaxation time, the current's spin polarisation is 100%, in favour of the majority spin.", "A plasma frequency under 0.2 eV may be mostly the k-mesh's noise.", "In this method it has few carriers, whose number rests on a slight overlap of the bands, so these figures are only rough.", "The remaining notes are on the crystal's structure and ground state.", "The magnetic order is undecided, since the lowest states are too close to rank with confidence.", "The ground state's bands, in r²SCAN, touch or overlap only slightly, and that functional can close a real gap."]}, "run_times": {"this_property": ["r²SCAN single point with band energies, 9 runs (12 atoms, 336 k-points, spin-polarised): from 1.7 min (bands at 228 k-points) to 3.0 min (bands at 574 k-points) on 16 vCPUs, summing to 21 min.", "BoltzTraP2, band interpolation and Boltzmann transport, 4 runs (12 atoms, 4 bands): from 2 s (84 irreducible k-points) to 15 s (1,720 irreducible k-points) on 4 vCPUs, summing to 23 s.", "Together these used 5.6 vCPU-hours."]}}